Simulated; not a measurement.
{"formula": "Na2ZrSb2Se6", "space_group": "C2/m", "property": "relaxed structure and formation energy", "method": {"name": "r²SCAN+rVV10", "program": "dft"}, "notes": ["A learned potential took the relaxation's first steps, and DFT finished it. No distortion of lower symmetry was looked for, except any that an order of spins or orbitals brings, so the crystal may be unstable against one.", "The values with spin–orbit coupling rest on a further run, with no atom moved. All the others leave it out.", "The hull is built from a list of measured and predicted phases of these elements, in the same method. Most of those were relaxed by a learned potential and then loosely by DFT, which in a few left the potential's cell as it was.", "In our tests the cohesive energies of 22 transition metals missed by 0.4 eV per atom on average, and a compound carries its elements' errors in proportion.", "A label such as Se1 counts that element's sites, in the structure's order.", "Our list of phases has no other structure of this formula, so none was compared.", "The gap in r²SCAN+rVV10 is typically 20 to 30% too narrow, by our tests."], "structure": {"cell": {"a": 7.031, "b": 12.043, "c": 7.277, "beta": 109.63}, "sites": [["Na", "4g", 0, 0.1719, 0], ["Zr", "2c", 0, 0, 0.5], ["Sb", "4h", 0, 0.3307, 0.5], ["Se", "4i", 0.2352, 0, 0.2736], ["Se", "8j", 0.2394, 0.1595, 0.728]], "relaxed_in": "r²SCAN+rVV10", "before_relaxation": {"source": "a calculated one from the Alexandria database", "space_group": "C2/m", "cell": {"a": 7.114, "b": 12.153, "c": 7.5, "beta": 109.44}, "sites": [["Na", "4g", 0, 0.1712, 0], ["Zr", "2c", 0, 0, 0.5], ["Sb", "4h", 0, 0.3307, 0.5], ["Se", "4i", 0.2349, 0, 0.2795], ["Se", "8j", 0.2374, 0.16, 0.722]]}}, "values": {"formation_energy_eV_per_atom": -0.964, "energy_above_hull_meV_per_atom": 10, "cohesive_energy_eV_per_atom": 3.7, "band_gap_eV": 1.24, "gap_is_direct": false, "least_direct_gap_eV": 1.36, "density_g_per_cm3": 4.89, "volume_Å3_per_atom": 26.38, "magnetic_order": "none", "formation_energy_with_spin_orbit_eV_per_atom": -0.958, "band_gap_with_spin_orbit_eV": 1.19, "least_direct_gap_with_spin_orbit_eV": 1.3, "dimensions_of_bonding": 3, "is_polar": false, "nearest_neighbours_Å": {"Zr–Se": 2.7, "Sb–Se": 2.82, "Na–Se": 2.96}, "neighbours": {"Na": "6 Se (2 at 2.96, 2 at 2.99 and 2 at 3.00 Å) [NaSe₆ octahedron, angles 80 to 97°]", "Zr": "6 Se (2 at 2.70 and 4 at 2.72 Å) [ZrSe₆ octahedron]", "Sb": "6 Se (2 at 2.82, 2 at 2.86 and 2 at 2.88 Å) [SbSe₆ octahedron, angles 83 to 93°]", "Se1": "1 Zr at 2.70 Å, 2 Sb at 2.88 Å and 2 Na at 2.96 Å", "Se2": "1 Zr at 2.72 Å, 2 Sb at 2.82 and 2.86 Å and 2 Na at 2.99 and 3.00 Å"}, "shortest_distances_of_other_pairs_Å": {"Zr–Sb": 3.98, "Na–Na": 3.99}, "lowest_mixture_of_other_formulas": [{"formula": "NaSbSe2", "space_group": "C2/c", "share_of_atoms": 0.727, "formation_energy_eV_per_atom": -0.751, "structure_is_by_analogy": true}, {"formula": "ZrSe2", "space_group": "P-3m1", "share_of_atoms": 0.273, "formation_energy_eV_per_atom": -1.57, "structure_is_from": "the Materials Project"}], "energy_above_that_mixture_meV_per_atom": 10}, "notes_on_the_results": {"notes": ["Through its 6 Se, Na shares edges with 3 Na, 2 Zr and 4 Sb, and corners with 2 Zr and 4 Sb. Through its 6 Se, Zr shares edges with 4 Na and 6 Sb, and corners with 4 Na. Through its 6 Se, Sb shares edges with 4 Na, 3 Zr and 3 Sb, and corners with 4 Na.", "The formation energy is relative to bcc Na, ω-Zr (lower in r²SCAN+rVV10 than its usual form), rhombohedral Sb and trigonal Se.", "No moments survive from a start with parallel spins.", "The band gap is indirect, from the zone-boundary point k = (0.5, 0.5, 0) to the zone-boundary point k = (0, 1, 0.5). The least direct gap lies at the zone-boundary point k = (0.5, 0.5, 0). Here k is in the reciprocal axes of the conventional cell."], "on_the_method": {"known_error": "On compounds with a large volume per atom in our tests, it missed measured formation enthalpies by 0.06 eV per atom and volumes by 1.7% on average. Its competing phases and elements may have used any of our builds. Put on one zero, their energies agreed within 0.13 meV per atom in nine of ten, but about one magnetic run in fifty ended in another state."}}, "run_times": {"relaxation_and_ground_state": ["The learned potential PET-MAD, first guess at the structure, which DFT may not use (11 atoms): 13 s on 4 vCPUs (AMD EPYC).", "r²SCAN+rVV10 single point, 2 runs (11 atoms): 15 s (3×3×3 k-mesh) and 30 s (32 k-points, spin-polarised) on 4 vCPUs (Intel Xeon).", "r²SCAN+rVV10 single point (11 atoms, 135 k-points): 5 s on 16 vCPUs (AMD EPYC).", "r²SCAN+rVV10 relaxation (11 atoms, 32 k-points, 6 steps): 6 s on 16 vCPUs (AMD EPYC).", "r²SCAN+rVV10 single point with band energies, 2 runs (11 atoms, 32 k-points): 5 s (bands at 56 k-points) and 13 s (bands at 85 k-points) on 16 vCPUs.", "r²SCAN+rVV10 single point with band energies (11 atoms, 32 k-points, bands at 26 k-points): 22 s on 4 vCPUs (Intel Xeon).", "r²SCAN+rVV10+SOC single point with band energies (11 atoms, 3×3×3 k-mesh, bands at 9 k-points): 13 s on 16 vCPUs (Intel Xeon).", "Together these used 17 vCPU-minutes."]}}